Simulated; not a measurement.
{"formula": "Cs2UI4Br2", "space_group": "P-1", "property": "refractive index and optical absorption", "method": {"name": "r²SCAN+U by independent particles, moved to HSE06's gap, without excitons, local fields, phonons or spin–orbit coupling", "program": "dft", "known_error": "We have no test on magnets, and in our tests on 54 other crystals with direct gaps over 1.2 eV, it missed the refractive index measured below the gap by 3% on average."}, "notes": ["In a magnet one shift for all transitions is crude, and those within an ion's own shell, which colour many such crystals, are missing. With uranium, spin–orbit coupling could lower the edge by anything from almost nothing to about 1.2 eV, and no value from this spectrum is corrected for that. If p, d or f levels of uranium and I form a band edge, spin–orbit coupling mixes them, which can brighten a weak or forbidden transition, though not one that parity forbids, and can shrink the spread between polarisations. r²SCAN+U misplaces the f levels of uranium, so the transitions from or to them are unreliable.", "Spin–orbit coupling, which is left out, splits a partly filled f shell, and may change the gap and this spectrum markedly.", "The onsets share the error of HSE06's gap. We have no test on such magnets, and in our tests on four magnetic dioxides of actinides HSE06 missed the measured gap by 0.3 eV on average.", "Coordinates of k are in the reciprocal axes of the conventional cell.", "The remaining notes are on the crystal's structure and ground state.", "The ground state's moments on uranium are the spins alone, without the orbital moments that spin–orbit coupling brings. The real moments on uranium, and their order, may be quite different, or they may vanish.", "An order of f orbitals can distort a crystal far more here than it really does.", "In our tests on UO₂, CeO₂ and CeF₃, the gap in r²SCAN+U was about 1 to 3 eV too narrow (against the measured gaps in Chen and Kaltsoyannis, J. Phys. Chem. C 126, 11426, 2022; Lukens et al., Chemical Science, 2023; and Itoh et al., Journal of Luminescence, 2009).", "With spin–orbit coupling a gap in r²SCAN+U is usually too narrow, so it needn't be nearer the real one than the gap without.", "r²SCAN+U can choose the wrong magnetic order, or give one to a crystal that really has none."], "caution": "The crystal's structure or ground state is in some doubt; see the notes after the results.", "structure": {"cell": {"a": 6.902, "b": 8.14, "c": 8.223, "alpha": 62.86, "beta": 85.55, "gamma": 85.17}, "sites": [["Cs", "2i", 0.2762, 0.3256, 0.3536], ["U", "1a", 0, 0, 0], ["I", "2i", 0.2132, 0.3525, 0.8576], ["I", "2i", 0.2243, 0.83, 0.3522], ["Br", "2i", 0.2788, 0.8591, 0.8337]], "relaxed_in": "r²SCAN+U (U = 1 eV on uranium)", "starting_structure": "a calculated one from the Alexandria database"}, "values": {"refractive_index_at_long_wavelengths": 1.88, "electronic_permittivity": 3.52, "refractive_index_at_589_nm": 1.94, "refractive_index_at_589_nm_by_polarisation": {"at 43° from a": 1.9, "at 32° from c": 1.94, "at 40° from b": 1.98}, "birefringence_at_long_wavelengths": 0.053, "birefringence_at_589_nm": 0.075, "abbe_number": null, "onset_of_direct_absorption_at_1_per_μm_eV": 2.87, "onset_above_band_gap_eV": 0.29, "onset_of_direct_absorption_at_10_per_μm_eV": 4.4, "direct_absorption_at_589_nm_per_μm": 0, "efficiency_of_an_ideal_solar_cell_0.5_μm_thick_by_direct_absorption_percent": 6.5}, "ground_state": {"method": "r²SCAN+U", "program": "dft", "energy_above_hull_meV_per_atom": 10, "magnetic_order": "ferromagnetic", "kind_of_order_is_decided_in_this_method": false}, "notes_on_the_results": {"notes": ["Every transition is moved up by 1.11 eV, which makes the least direct gap 2.62 eV, as in HSE06. The band gap in HSE06 is 2.58 eV, and without phonons nothing is absorbed between the two.", "The transition across r²SCAN+U's least direct gap, at the zone-boundary point k = (0.5, 0, 0), is forbidden or nearly so: its Kane energy 2|p|²/m is under 0.01 eV. The first transition at that point whose mean Kane energy is 1 eV or more lies 2.10 eV higher.", "Some polarisation reaches 1 per μm at 2.69 eV, and at 3.19 eV all of them do, a spread of 0.50 eV. The first polarisation lies at 41° from b and the last at 49° from c, 55° apart. In between, the strongest absorption falls back to 1.3 per μm, at 2.84 eV.", "Up to 10 eV, the mean ε₂, smoothed by 0.1 eV, has peaks of 0.74 at 3.6 eV, 3.6 at 6.1 eV and 5.2 at 8.4 eV.", "The mean index rises by 0.0654 from 656 to 486 nm, for an Abbe number of 14.4, which doesn't count, since the crystal absorbs at or near those wavelengths.", "Sunlight (AM1.5G) offers 5.3 mA/cm² above the band gap of 2.58 eV, of which a film 500 nm thick on a mirror, with no reflection at its front, absorbs 3.1. With only the radiative loss of a perfect absorber with that gap, a film's efficiency would be 6.5%.", "The remaining notes are on the crystal's structure and ground state.", "The crystal's relaxation began in space group C2/m with 9 atoms in the primitive cell, and didn't keep that symmetry.", "The magnetic order is undecided, since the lowest states are too close to rank with confidence.", "The gap depends on the order: in r²SCAN+U and on the same k-points, another state, with opposed spins and no net moment, has a gap that is 0.14 eV wider."]}, "run_times": {"this_property": ["HSE06 single point with band energies, 2 runs (9 atoms, 3×3×3 k-mesh, bands at 8 k-points, spin-polarised): 9.6 to 45 min each on 16 vCPUs.", "PBEsol+U single point, 2 runs (9 atoms, 8 k-points, spin-polarised): 15 s to 3.2 min each on 4 vCPUs (Intel Xeon).", "PBEsol+U search for the lowest filling of the orbitals (9 atoms, 8 k-points, spin-polarised, light settings): 3.4 min on 4 vCPUs (Intel Xeon).", "r²SCAN+U single point with independent-particle optics, 2 runs (9 atoms, 120 k-points, spin-polarised): 4.5 min (1 k-point for the optics, 34 empty bands) and 26 min (80 empty bands, k·p interpolation between the k-points) on 16 vCPUs (Intel Xeon).", "Together these used 23 vCPU-hours."]}}